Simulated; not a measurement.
{"formula": "Rb4Th2(P2Se6)3", "space_group": "P-1", "property": "refractive index and optical absorption", "method": {"name": "r²SCAN+rVV10 by independent particles, moved to HSE06's gap, without excitons, local fields, phonons or spin–orbit coupling", "program": "dft", "known_error": "In our tests on 54 crystals with direct gaps over 1.2 eV, it missed the refractive index measured below the gap by 3% on average, while Abbe numbers were about a quarter too high, and absorption near the edge was often only half the measured."}, "notes": ["Local fields, which are strong in a molecule or a molecular ion, would lower the index most along its bonds, and can halve the birefringence.", "The onsets share the error of HSE06's gap. In our tests on 150 semiconductors to which it gave 1 to 4 eV, HSE06 missed the measured gap by 0.3 eV on average, and was up to about 1 eV too narrow in ionic ones.", "Coordinates of k are in the reciprocal axes of the conventional cell.", "The remaining notes are on the crystal's structure and ground state.", "A measured crystal that otherwise matches it is reported with a distortion to a lower symmetry, which the calculated one lacks.", "The gap in r²SCAN+rVV10 is typically 20 to 30% too narrow, by our tests."], "structure": {"cell": {"a": 10.3, "b": 10.546, "c": 16.693, "alpha": 90.4, "beta": 107.74, "gamma": 91.85}, "sites": [["Rb", "2i", 0.0239, 0.2521, 0.0321], ["Rb", "2i", 0.2585, 0.3186, 0.3705], ["Rb", "2i", 0.296, 0.8296, 0.6522], ["Rb", "2i", 0.4541, 0.7394, 0.9597], ["Th", "2i", 0.1948, 0.7755, 0.2784], ["Th", "2i", 0.2266, 0.2813, 0.6705], ["P", "2i", 0.0444, 0.9579, 0.7739], ["P", "2i", 0.0704, 0.5764, 0.4906], ["P", "2i", 0.2154, 0.085, 0.8512], ["P", "2i", 0.2739, 0.5695, 0.1218], ["P", "2i", 0.4599, 0.4948, 0.2152], ["P", "2i", 0.4911, 0.9285, 0.4466], ["Se", "2i", 0.0053, 0.9419, 0.351], ["Se", "2i", 0.0126, 0.2454, 0.4858], ["Se", "2i", 0.0313, 0.5647, 0.3518], ["Se", "2i", 0.0996, 0.7644, 0.7789], ["Se", "2i", 0.1105, 0.2711, 0.8271], ["Se", "2i", 0.1139, 0.0019, 0.1673], ["Se", "2i", 0.1237, 0.5171, 0.1871], ["Se", "2i", 0.2448, 0.4886, 0.0001], ["Se", "2i", 0.2734, 0.0296, 0.9793], ["Se", "2i", 0.2725, 0.5155, 0.5657], ["Se", "2i", 0.2945, 0.1129, 0.5379], ["Se", "2i", 0.2959, 0.7768, 0.1279], ["Se", "2i", 0.3574, 0.4507, 0.8195], ["Se", "2i", 0.3692, 0.7668, 0.4687], ["Se", "2i", 0.3741, 0.0831, 0.7886], ["Se", "2i", 0.3789, 0.0112, 0.3269], ["Se", "2i", 0.4181, 0.2947, 0.2186], ["Se", "2i", 0.468, 0.6175, 0.3277]], "relaxed_in": "r²SCAN+rVV10", "starting_structure": "a measured one from the Crystallography Open Database"}, "values": {"refractive_index_at_long_wavelengths": 2.51, "electronic_permittivity": 6.32, "refractive_index_at_589_nm": 2.75, "refractive_index_at_589_nm_by_polarisation": {"at 39° from b": 2.64, "at 11° from c": 2.74, "at 43° from a": 2.88}, "birefringence_at_long_wavelengths": 0.151, "birefringence_at_589_nm": 0.236, "abbe_number": null, "onset_of_direct_absorption_at_1_per_μm_eV": 2.55, "onset_above_band_gap_eV": 0.21, "onset_of_direct_absorption_at_10_per_μm_eV": 2.91, "direct_absorption_at_589_nm_per_μm": 0, "efficiency_of_an_ideal_solar_cell_0.5_μm_thick_by_direct_absorption_percent": 11.7}, "ground_state": {"method": "r²SCAN+rVV10", "program": "dft", "energy_above_hull_meV_per_atom": 0, "magnetic_order": "none"}, "notes_on_the_results": {"notes": ["Every transition is moved up by 0.56 eV, which makes the least direct gap 2.39 eV, as in HSE06. The band gap in HSE06 is 2.34 eV, and without phonons nothing is absorbed between the two.", "The transition across r²SCAN+rVV10's least direct gap, at a point near k = (0.17, −0.17, 0.17), is weak: its Kane energy 2|p|²/m is 0.07 eV, as a mean over polarisations. That is summed over the 2 transitions within about 0.03 eV of the lowest. The first transition at that point whose mean Kane energy is 1 eV or more lies 1.17 eV higher.", "Some polarisation reaches 1 per μm at 2.43 eV, and at 2.60 eV all of them do, a spread of 0.18 eV. The first polarisation lies at 24° from a and the last at 30° from b, 75° apart.", "Up to 9 eV, the mean ε₂, smoothed by 0.1 eV, has peaks of 8.0 at 5.0 eV and 6.8 at 6.7 eV.", "The mean index rises by 0.3092 from 656 to 486 nm, for an Abbe number of 5.7, which doesn't count, since the crystal absorbs at or near those wavelengths.", "Sunlight (AM1.5G) offers 8.4 mA/cm² above the band gap of 2.34 eV, of which a film 500 nm thick on a mirror, with no reflection at its front, absorbs 6.3 by direct transitions. With only the radiative loss of a perfect absorber with that gap, a film's efficiency would be 11.7%.", "The remaining notes are on the crystal's structure and ground state.", "The crystal's relaxation began in space group P1 with 60 atoms in the primitive cell, and ended within 0.03 Å of the higher symmetry of space group P-1."]}, "run_times": {"this_property": ["HSE06 single point with band energies (60 atoms, 4 k-points, bands at 3 k-points): 3.6 min on 32 vCPUs (AMD EPYC).", "r²SCAN+rVV10 single point with independent-particle optics (60 atoms, 12 k-points, 728 bands, k·p interpolation between the k-points): 4.1 min on 16 vCPUs (AMD EPYC).", "r²SCAN+rVV10 single point with independent-particle optics (60 atoms, 12 k-points, 1 k-point for the optics, 157 empty bands): 3.1 min on 16 vCPUs (AMD EPYC).", "Together these used 3.9 vCPU-hours."]}}